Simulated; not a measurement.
{"material": "amorphous Ga₀.₆Si₀.₄O₁.₄₆N₀.₁₆ on GaN", "family": "amorphous insulators on GaN and silicon carbide", "design": {"channel": "GaN", "host": "Ga", "guest": "Si", "share": 0.4, "nitrogen": 0.1}, "what": "one periodic stack of amorphous Ga₀.₆Si₀.₄O₁.₄₆N₀.₁₆ and GaN(0001), with two interfaces", "formula": "Ga150H18N130O79Si20", "method": "Quenched from the melt with the learned potential PET-MAD, and partly relaxed in r²SCAN with the channel's inner planes held. The barriers use this stack's line-up, HSE06 edges for the channel, and dielectric-dependent PBE0 edges for the vibrating glass. The channel is two mirrored halves, whose backs are capped with hydrogen and face each other across a gap.", "check_against_measurements": {"summary": "Barriers for holes were compared with 18 photoemission values from three groups, mostly of simple oxides on GaN. A change of insulator within one group's values was 0.63 eV off, against 1.03 eV for predicting no change, but among the metal oxides alone it was hardly better than predicting no change. Barriers for electrons failed the same check (1.6 eV off, no better than no change), and oxynitrides, the interface's own dipole and the other properties are unchecked.", "properties": {"barrier for holes": {"bar": "missed, with an error in a change of 0.63 eV, where 0.5 was allowed and predicting no change gives 1.03", "least_change_taken_as_resolved": "0.65 eV"}}, "failed": {"barrier for electrons": "an error in a change of 1.63 eV, against a bar of 0.50 and 1.60 for predicting no change"}}, "known_limit": "Against 12 measured cases on GaN and SiC, ten of this method's conduction edges were within about 0.8 eV, as often high as low. MgO's was about 3 eV too low, and that of an oxide of Al and Ti 1.5 eV too high. So a change in the barrier for electrons between insulators was no better than predicting none.", "caveats": ["By our own rule, a cell is partly crystallised if its cations' strongest Bragg peak is over half a perfect crystal's. Glassy ones have 0.15 to 0.4 of it, and some lie between.", "The hybrid's gaps of these glasses can miss those of real films by about 2 eV either way. Silica's is 9.9 eV against a measured 8.9 (Afanas'ev and Stesmans, 2000), and MgO's barriers on GaN are 2.3 eV for holes and 0.1 for electrons, against a measured 1.2 and 2.8 (Supardan and colleagues, 2019)."], "against_photoemission": "This very pair wasn't compared. In the check's Ga₂O₃ on GaN, the insulator's conduction edge over the channel's valence edge is 0.38 eV below one group's measured value, and the barrier for holes is within 0.1 eV of one group's measured value. Nitrogen moves the valence edge, and this design may miss by another amount.", "quench_ps": 13.8, "partly_crystallised": false, "strongest_bragg_peak_of_the_cations": 0.243, "barriers_ev": {"electrons": 1.414, "holes": 1.144}, "r2scan_gap_at_one_k_point_ev": 1.713, "largest_force_left_ev_angstrom": 0.244, "structure_from_learned_potential": {"lattice_angstrom": [[9.567, 5.524, 0.0], [-9.567, 5.524, 0.0], [0.0, 0.0, 48.099]], "sites_fractional": [["Ga", 0.9959, 0.4981, 0.5846], ["Ga", 0.1699, 0.8322, 0.5844], ["Ga", 0.9994, 0.0024, 0.5808], ["Ga", 0.1719, 0.3381, 0.5831], ["Ga", 0.3342, 0.667, 0.584], ["Ga", 0.3375, 0.1689, 0.583], ["Ga", 0.5081, 0.5022, 0.5832], ["Ga", 0.6659, 0.8328, 0.5802], ["Ga", 0.4983, 0.9968, 0.5844], ["Ga", 0.6702, 0.3352, 0.5841], ["Ga", 0.8402, 0.673, 0.584], ["Ga", 0.8334, 0.1687, 0.5825], ["N", 0.1639, 0.662, 0.5702], ["N", 0.3341, 0.0014, 0.5702], ["N", 0.1695, 0.1684, 0.5705], ["N", 0.3398, 0.5032, 0.5706], ["N", 0.4998, 0.8326, 0.5693], ["N", 0.5025, 0.3321, 0.5695], ["N", 0.6727, 0.67, 0.5693], ["N", 0.8335, 0.0023, 0.5688], ["N", 0.6665, 0.1673, 0.5707], ["N", 0.8316, 0.5036, 0.5702], ["N", 0.0056, 0.8379, 0.5702], ["N", 0.0021, 0.333, 0.5704], ["Ga", 0.166, 0.6656, 0.5298], ["Ga", 0.3333, 0.0001, 0.5297], ["Ga", 0.1678, 0.1673, 0.5293], ["Ga", 0.3347, 0.5011, 0.5297], ["Ga", 0.4993, 0.8332, 0.5291], ["Ga", 0.5006, 0.3331, 0.5293], ["Ga", 0.6676, 0.6665, 0.529], ["Ga", 0.8332, 0.0005, 0.5285], ["Ga", 0.6659, 0.1666, 0.5297], ["Ga", 0.8328, 0.5004, 0.5297], ["Ga", 0.001, 0.8332, 0.5294], ["Ga", 0.0004, 0.3337, 0.5296], ["N", 0.0, 0.5, 0.516], ["N", 0.1667, 0.8333, 0.516], ["N", 0.0, 0.0, 0.516], ["N", 0.1667, 0.3333, 0.516], ["N", 0.3333, 0.6667, 0.516], ["N", 0.3333, 0.1667, 0.516], ["N", 0.5, 0.5, 0.516], ["N", 0.6667, 0.8333, 0.516], ["N", 0.5, 0.0, 0.516], ["N", 0.6667, 0.3333, 0.516], ["N", 0.8333, 0.6667, 0.516], ["N", 0.8333, 0.1667, 0.516], ["Ga", 0.0, 0.5, 0.4753], ["Ga", 0.1667, 0.8333, 0.4753], ["Ga", 0.0, 0.0, 0.4753], ["Ga", 0.1667, 0.3333, 0.4753], ["Ga", 0.3333, 0.6667, 0.4753], ["Ga", 0.3333, 0.1667, 0.4753], ["Ga", 0.5, 0.5, 0.4753], ["Ga", 0.6667, 0.8333, 0.4753], ["Ga", 0.5, 0.0, 0.4753], ["Ga", 0.6667, 0.3333, 0.4753], ["Ga", 0.8333, 0.6667, 0.4753], ["Ga", 0.8333, 0.1667, 0.4753], ["N", 0.1667, 0.6667, 0.462], ["N", 0.3333, 1.0, 0.462], ["N", 0.1667, 0.1667, 0.462], ["N", 0.3333, 0.5, 0.462], ["N", 0.5, 0.8333, 0.462], ["N", 0.5, 0.3333, 0.462], ["N", 0.6667, 0.6667, 0.462], ["N", 0.8333, 1.0, 0.462], ["N", 0.6667, 0.1667, 0.462], ["N", 0.8333, 0.5, 0.462], ["N", 0.0, 0.8333, 0.462], ["N", 1.0, 0.3333, 0.462], ["Ga", 0.1667, 0.6667, 0.4213], ["Ga", 0.3333, 1.0, 0.4213], ["Ga", 0.1667, 0.1667, 0.4213], ["Ga", 0.3333, 0.5, 0.4213], ["Ga", 0.5, 0.8333, 0.4213], ["Ga", 0.5, 0.3333, 0.4213], ["Ga", 0.6667, 0.6667, 0.4213], ["Ga", 0.8333, 1.0, 0.4213], ["Ga", 0.6667, 0.1667, 0.4213], ["Ga", 0.8333, 0.5, 0.4213], ["Ga", 0.0, 0.8333, 0.4213], ["Ga", 1.0, 0.3333, 0.4213], ["N", 0.0, 0.5, 0.408], ["N", 0.1667, 0.8333, 0.408], ["N", 0.0, 0.0, 0.408], ["N", 0.1667, 0.3333, 0.408], ["N", 0.3333, 0.6667, 0.408], ["N", 0.3333, 0.1667, 0.408], ["N", 0.5, 0.5, 0.408], ["N", 0.6667, 0.8333, 0.408], ["N", 0.5, 0.0, 0.408], ["N", 0.6667, 0.3333, 0.408], ["N", 0.8333, 0.6667, 0.408], ["N", 0.8333, 0.1667, 0.408], ["Ga", 0.0, 0.5, 0.3673], ["Ga", 0.1667, 0.8333, 0.3673], ["Ga", 0.0, 0.0, 0.3673], ["Ga", 0.1667, 0.3333, 0.3673], ["Ga", 0.3333, 0.6667, 0.3673], ["Ga", 0.3333, 0.1667, 0.3673], ["Ga", 0.5, 0.5, 0.3673], ["Ga", 0.6667, 0.8333, 0.3673], ["Ga", 0.5, 0.0, 0.3673], ["Ga", 0.6667, 0.3333, 0.3673], ["Ga", 0.8333, 0.6667, 0.3673], ["Ga", 0.8333, 0.1667, 0.3673], ["N", 0.1667, 0.6667, 0.354], ["N", 0.3333, 1.0, 0.354], ["N", 0.1667, 0.1667, 0.354], ["N", 0.3333, 0.5, 0.354], ["N", 0.5, 0.8333, 0.354], ["N", 0.5, 0.3333, 0.354], ["N", 0.6667, 0.6667, 0.354], ["N", 0.8333, 1.0, 0.354], ["N", 0.6667, 0.1667, 0.354], ["N", 0.8333, 0.5, 0.354], ["N", 0.0, 0.8333, 0.354], ["N", 1.0, 0.3333, 0.354], ["H", 0.3333, 1.0, 0.3328], ["H", 0.1667, 0.1667, 0.3328], ["H", 0.3333, 0.5, 0.3328], ["H", 0.5, 0.8333, 0.3328], ["H", 0.6667, 0.6667, 0.3328], ["H", 0.6667, 0.1667, 0.3328], ["H", 0.8333, 0.5, 0.3328], ["H", 0.0, 0.8333, 0.3328], ["H", 1.0, 0.3333, 0.3328], ["Ga", 0.9984, 0.4988, 0.9984], ["Ga", 0.1668, 0.8321, 0.0018], ["Ga", 0.9986, 0.9962, 0.0031], ["Ga", 0.1638, 0.3296, 0.004], ["Ga", 0.3287, 0.6611, 0.0008], ["Ga", 0.331, 0.163, 0.9995], ["Ga", 0.4933, 0.4972, 0.0019], ["Ga", 0.6563, 0.8306, 0.0018], ["Ga", 0.4909, 0.9935, 0.998], ["Ga", 0.6626, 0.3338, 0.9955], ["Ga", 0.8305, 0.6711, 0.0018], ["Ga", 0.8275, 0.1575, 0.9982], ["N", 0.1607, 0.6615, 0.0135], ["N", 0.3317, 0.9996, 0.0148], ["N", 0.1648, 0.1635, 0.014], ["N", 0.3282, 0.4956, 0.0155], ["N", 0.4887, 0.8295, 0.0144], ["N", 0.4991, 0.3296, 0.0126], ["N", 0.6632, 0.6672, 0.0144], ["N", 0.8303, 0.9971, 0.0138], ["N", 0.6641, 0.1658, 0.0096], ["N", 0.8306, 0.4998, 0.0108], ["N", 0.9979, 0.8304, 0.0144], ["N", 0.9909, 0.3277, 0.0126], ["Ga", 0.1661, 0.6658, 0.0539], ["Ga", 0.3339, 0.0003, 0.0542], ["Ga", 0.1677, 0.1662, 0.0547], ["Ga", 0.3335, 0.5004, 0.0551], ["Ga", 0.4977, 0.8332, 0.0543], ["Ga", 0.5002, 0.3321, 0.0534], ["Ga", 0.6662, 0.667, 0.0546], ["Ga", 0.8326, 0.0002, 0.0543], ["Ga", 0.6658, 0.1666, 0.0524], ["Ga", 0.8329, 0.4991, 0.053], ["Ga", 0.0002, 0.8327, 0.0549], ["Ga", 0.9977, 0.3325, 0.0538], ["N", 0.0, 0.5, 0.0673], ["N", 0.1667, 0.8333, 0.0673], ["N", 0.0, 0.0, 0.0673], ["N", 0.1667, 0.3333, 0.0673], ["N", 0.3333, 0.6667, 0.0673], ["N", 0.3333, 0.1667, 0.0673], ["N", 0.5, 0.5, 0.0673], ["N", 0.6667, 0.8333, 0.0673], ["N", 0.5, 0.0, 0.0673], ["N", 0.6667, 0.3333, 0.0673], ["N", 0.8333, 0.6667, 0.0673], ["N", 0.8333, 0.1667, 0.0673], ["Ga", 0.0, 0.5, 0.108], ["Ga", 0.1667, 0.8333, 0.108], ["Ga", 0.0, 0.0, 0.108], ["Ga", 0.1667, 0.3333, 0.108], ["Ga", 0.3333, 0.6667, 0.108], ["Ga", 0.3333, 0.1667, 0.108], ["Ga", 0.5, 0.5, 0.108], ["Ga", 0.6667, 0.8333, 0.108], ["Ga", 0.5, 0.0, 0.108], ["Ga", 0.6667, 0.3333, 0.108], ["Ga", 0.8333, 0.6667, 0.108], ["Ga", 0.8333, 0.1667, 0.108], ["N", 0.1667, 0.6667, 0.1213], ["N", 0.3333, 1.0, 0.1213], ["N", 0.1667, 0.1667, 0.1213], ["N", 0.3333, 0.5, 0.1213], ["N", 0.5, 0.8333, 0.1213], ["N", 0.5, 0.3333, 0.1213], ["N", 0.6667, 0.6667, 0.1213], ["N", 0.8333, 1.0, 0.1213], ["N", 0.6667, 0.1667, 0.1213], ["N", 0.8333, 0.5, 0.1213], ["N", 0.0, 0.8333, 0.1213], ["N", 1.0, 0.3333, 0.1213], ["Ga", 0.1667, 0.6667, 0.162], ["Ga", 0.3333, 1.0, 0.162], ["Ga", 0.1667, 0.1667, 0.162], ["Ga", 0.3333, 0.5, 0.162], ["Ga", 0.5, 0.8333, 0.162], ["Ga", 0.5, 0.3333, 0.162], ["Ga", 0.6667, 0.6667, 0.162], ["Ga", 0.8333, 1.0, 0.162], ["Ga", 0.6667, 0.1667, 0.162], ["Ga", 0.8333, 0.5, 0.162], ["Ga", 0.0, 0.8333, 0.162], ["Ga", 1.0, 0.3333, 0.162], ["N", 0.0, 0.5, 0.1753], ["N", 0.1667, 0.8333, 0.1753], ["N", 0.0, 0.0, 0.1753], ["N", 0.1667, 0.3333, 0.1753], ["N", 0.3333, 0.6667, 0.1753], ["N", 0.3333, 0.1667, 0.1753], ["N", 0.5, 0.5, 0.1753], ["N", 0.6667, 0.8333, 0.1753], ["N", 0.5, 0.0, 0.1753], ["N", 0.6667, 0.3333, 0.1753], ["N", 0.8333, 0.6667, 0.1753], ["N", 0.8333, 0.1667, 0.1753], ["Ga", 0.0, 0.5, 0.216], ["Ga", 0.1667, 0.8333, 0.216], ["Ga", 0.0, 0.0, 0.216], ["Ga", 0.1667, 0.3333, 0.216], ["Ga", 0.3333, 0.6667, 0.216], ["Ga", 0.3333, 0.1667, 0.216], ["Ga", 0.5, 0.5, 0.216], ["Ga", 0.6667, 0.8333, 0.216], ["Ga", 0.5, 0.0, 0.216], ["Ga", 0.6667, 0.3333, 0.216], ["Ga", 0.8333, 0.6667, 0.216], ["Ga", 0.8333, 0.1667, 0.216], ["N", 0.1667, 0.6667, 0.2293], ["N", 0.3333, 1.0, 0.2293], ["N", 0.1667, 0.1667, 0.2293], ["N", 0.3333, 0.5, 0.2293], ["N", 0.5, 0.8333, 0.2293], ["N", 0.5, 0.3333, 0.2293], ["N", 0.6667, 0.6667, 0.2293], ["N", 0.8333, 1.0, 0.2293], ["N", 0.6667, 0.1667, 0.2293], ["N", 0.8333, 0.5, 0.2293], ["N", 0.0, 0.8333, 0.2293], ["N", 1.0, 0.3333, 0.2293], ["H", 0.3333, 1.0, 0.2505], ["H", 0.1667, 0.1667, 0.2505], ["H", 0.3333, 0.5, 0.2505], ["H", 0.5, 0.8333, 0.2505], ["H", 0.6667, 0.6667, 0.2505], ["H", 0.6667, 0.1667, 0.2505], ["H", 0.8333, 0.5, 0.2505], ["H", 0.0, 0.8333, 0.2505], ["H", 1.0, 0.3333, 0.2505], ["N", 0.2867, 0.9717, 0.9147], ["O", 0.7872, 0.7655, 0.7988], ["Ga", 0.4794, 0.0012, 0.9012], ["O", 0.4376, 0.8553, 0.8733], ["Si", 0.1232, 0.8321, 0.904], ["Ga", 0.8395, 0.6137, 0.7894], ["O", 0.5233, 0.5959, 0.8679], ["O", 0.0979, 0.2388, 0.6686], ["O", 0.9688, 0.628, 0.815], ["O", 0.6182, 0.9751, 0.9166], ["Ga", 0.9195, 0.1608, 0.681], ["Ga", 0.2098, 0.6653, 0.6915], ["Ga", 0.4582, 0.9623, 0.696], ["O", 0.3489, 0.2149, 0.6233], ["O", 0.0276, 0.4848, 0.9595], ["Ga", 0.5009, 0.7787, 0.7354], ["O", 0.27, 0.8661, 0.7697], ["Si", 0.1717, 0.4768, 0.9516], ["Si", 0.1691, 0.9874, 0.8514], ["Ga", 0.65, 0.5352, 0.9493], ["N", 0.6948, 0.4699, 0.7708], ["Si", 0.3072, 0.9916, 0.9511], ["O", 0.5052, 0.9576, 0.8135], ["Ga", 0.4219, 0.0242, 0.7589], ["Ga", 0.3587, 0.8657, 0.8359], ["Ga", 0.4812, 0.7251, 0.8833], ["O", 0.9746, 0.7745, 0.768], ["Si", 0.2089, 0.0496, 0.6948], ["N", 0.4814, 0.9718, 0.6231], ["O", 0.1163, 0.3926, 0.7326], ["N", 0.4859, 0.4499, 0.7211], ["O", 0.3685, 0.1543, 0.7616], ["Si", 0.7068, 0.9621, 0.9412], ["Ga", 0.6709, 0.3359, 0.9162], ["O", 0.9934, 0.9902, 0.9636], ["O", 0.5242, 0.3542, 0.6678], ["O", 0.4689, 0.6295, 0.9154], ["O", 0.6836, 0.699, 0.6732], ["Ga", 0.9443, 0.0004, 0.7341], ["O", 0.618, 0.1392, 0.7754], ["O", 0.6658, 0.9222, 0.7775], ["O", 0.3016, 0.6097, 0.9643], ["O", 0.3389, 0.8212, 0.6695], ["Si", 0.1485, 0.378, 0.83], ["O", 0.0864, 0.5859, 0.7722], ["O", 0.3634, 0.3547, 0.9], ["Si", 0.6462, 0.0374, 0.7971], ["Si", 0.6518, 0.7726, 0.7868], ["Ga", 0.1134, 0.7549, 0.752], ["O", 0.1829, 0.3318, 0.6213], ["O", 0.0828, 0.2188, 0.8207], ["O", 0.4983, 0.9507, 0.7334], ["O", 0.7027, 0.8347, 0.6193], ["O", 0.8438, 0.3907, 0.9057], ["Si", 0.9537, 0.2897, 0.7386], ["Ga", 0.6887, 0.6638, 0.6372], ["O", 0.6075, 0.6974, 0.7558], ["Ga", 0.0116, 0.5101, 0.9164], ["O", 0.8416, 0.3371, 0.7289], ["Si", 0.9153, 0.6348, 0.6992], ["O", 0.9806, 0.7562, 0.6768], ["N", 0.1203, 0.5259, 0.6669], ["O", 0.9681, 0.034, 0.7722], ["O", 0.5333, 0.7095, 0.8112], ["Ga", 0.7198, 0.2936, 0.6962], ["O", 0.7976, 0.8939, 0.928], ["O", 0.6806, 0.3847, 0.9568], ["O", 0.3661, 0.6435, 0.7711], ["O", 0.4967, 0.5117, 0.965], ["O", 0.919, 0.1499, 0.7201], ["Si", 0.5099, 0.34, 0.6341], ["O", 0.6297, 0.5026, 0.9113], ["O", 0.5869, 0.1211, 0.6774], ["O", 0.2165, 0.1327, 0.8691], ["O", 0.3684, 0.4713, 0.6708], ["O", 0.3087, 0.1333, 0.9617], ["O", 0.0442, 0.4335, 0.8184], ["O", 0.0909, 0.0033, 0.718], ["O", 0.8144, 0.7056, 0.962], ["O", 0.1456, 0.3238, 0.9645], ["Ga", 0.6275, 0.1227, 0.64], ["O", 0.8348, 0.4849, 0.6815], ["O", 0.1758, 0.8517, 0.9644], ["Ga", 0.9864, 0.9052, 0.7932], ["O", 0.3344, 0.687, 0.6219], ["O", 0.8148, 0.6331, 0.7222], ["O", 0.3124, 0.6733, 0.7218], ["N", 0.2599, 0.6886, 0.82], ["O", 0.8691, 0.7168, 0.6229], ["O", 0.2977, 0.4691, 0.8137], ["O", 0.9802, 0.0282, 0.6207], ["Ga", 0.21, 0.554, 0.7504], ["Si", 0.3658, 0.6317, 0.8051], ["Si", 0.427, 0.3918, 0.6887], ["O", 0.8328, 0.1186, 0.9569], ["O", 0.0878, 0.8546, 0.8727], ["Si", 0.9022, 0.8518, 0.9431], ["O", 0.3173, 0.9963, 0.8457], ["O", 0.3094, 0.2236, 0.6983], ["O", 0.9952, 0.8274, 0.9217], ["Si", 0.8183, 0.9865, 0.6325], ["N", 0.8085, 0.9808, 0.6671], ["O", 0.911, 0.4289, 0.6178], ["Ga", 0.3556, 0.1692, 0.8939], ["O", 0.7885, 0.1117, 0.6212], ["O", 0.7824, 0.1051, 0.8161], ["O", 0.7919, 0.8642, 0.7181], ["O", 0.5903, 0.2587, 0.7245], ["Si", 0.4971, 0.5174, 0.8981], ["O", 0.9182, 0.2611, 0.7706], ["O", 0.6181, 0.2824, 0.6237], ["Ga", 0.1751, 0.3095, 0.8922], ["Ga", 0.1572, 0.1653, 0.6397], ["Ga", 0.6506, 0.56, 0.7406], ["Ga", 0.7026, 0.315, 0.7574], ["Si", 0.7127, 0.8406, 0.6889], ["O", 0.1223, 0.6877, 0.9077], ["O", 0.1466, 0.4477, 0.9185], ["O", 0.3058, 0.9871, 0.7039], ["Si", 0.3344, 0.8258, 0.6344], ["O", 0.0601, 0.1558, 0.911], ["O", 0.5642, 0.8285, 0.6982], ["O", 0.8397, 0.266, 0.6703], ["O", 0.6226, 0.8678, 0.967], ["O", 0.073, 0.962, 0.825], ["Ga", 0.9422, 0.4475, 0.6543], ["N", 0.1838, 0.8232, 0.6231], ["O", 0.4553, 0.0046, 0.9609], ["Si", 0.089, 0.5904, 0.8079], ["N", 0.531, 0.1903, 0.8975], ["O", 0.1688, 0.4025, 0.863], ["O", 0.1526, 0.0202, 0.6618], ["Ga", 0.4282, 0.2707, 0.7339], ["Ga", 0.0441, 0.8225, 0.6432], ["Ga", 0.9421, 0.1585, 0.7968], ["O", 0.0654, 0.6661, 0.7162], ["Ga", 0.0146, 0.158, 0.9456], ["Ga", 0.2049, 0.4317, 0.6548], ["N", 0.5607, 0.4982, 0.6201]]}, "structure_after_r2scan": {"lattice_angstrom": [[9.567, 5.524, 0.0], [-9.567, 5.524, 0.0], [0.0, 0.0, 48.099]], "sites_fractional": [["Ga", 0.9989, 0.5014, 0.5852], ["Ga", 0.1735, 0.8354, 0.5844], ["Ga", 0.0027, 0.0056, 0.5806], ["Ga", 0.1747, 0.342, 0.5828], ["Ga", 0.3367, 0.6706, 0.5841], ["Ga", 0.3408, 0.1729, 0.583], ["Ga", 0.5115, 0.5063, 0.5831], ["Ga", 0.6692, 0.8361, 0.5805], ["Ga", 0.5005, 0.9993, 0.5846], ["Ga", 0.6719, 0.3379, 0.5836], ["Ga", 0.8436, 0.6756, 0.5841], ["Ga", 0.8357, 0.1712, 0.582], ["N", 0.1665, 0.6647, 0.5703], ["N", 0.3373, 0.0051, 0.5701], ["N", 0.1727, 0.172, 0.5704], ["N", 0.3428, 0.5072, 0.5705], ["N", 0.503, 0.8355, 0.5694], ["N", 0.505, 0.3358, 0.5692], ["N", 0.6765, 0.6739, 0.5692], ["N", 0.8363, 0.005, 0.5687], ["N", 0.6685, 0.1696, 0.5705], ["N", 0.8344, 0.5056, 0.5703], ["N", 0.0088, 0.8409, 0.5701], ["N", 0.0041, 0.3362, 0.5704], ["Ga", 0.1662, 0.6659, 0.5299], ["Ga", 0.3337, 0.0006, 0.5298], ["Ga", 0.1683, 0.1679, 0.5293], ["Ga", 0.3352, 0.502, 0.5298], ["Ga", 0.4996, 0.8335, 0.5292], ["Ga", 0.5008, 0.3335, 0.5292], ["Ga", 0.6682, 0.6671, 0.5291], ["Ga", 0.8334, 0.0007, 0.5285], ["Ga", 0.666, 0.1668, 0.5297], ["Ga", 0.8333, 0.5008, 0.5298], ["Ga", 0.0014, 0.8336, 0.5294], ["Ga", 0.0007, 0.3344, 0.5297], ["N", 0.0, 0.5, 0.516], ["N", 0.1667, 0.8333, 0.516], ["N", 0.0, 0.0, 0.516], ["N", 0.1667, 0.3333, 0.516], ["N", 0.3333, 0.6667, 0.516], ["N", 0.3333, 0.1667, 0.516], ["N", 0.5, 0.5, 0.516], ["N", 0.6667, 0.8333, 0.516], ["N", 0.5, 0.0, 0.516], ["N", 0.6667, 0.3333, 0.516], ["N", 0.8333, 0.6667, 0.516], ["N", 0.8333, 0.1667, 0.516], ["Ga", 0.0, 0.5, 0.4753], ["Ga", 0.1667, 0.8333, 0.4753], ["Ga", 0.0, 0.0, 0.4753], ["Ga", 0.1667, 0.3333, 0.4753], ["Ga", 0.3333, 0.6667, 0.4753], ["Ga", 0.3333, 0.1667, 0.4753], ["Ga", 0.5, 0.5, 0.4753], ["Ga", 0.6667, 0.8333, 0.4753], ["Ga", 0.5, 0.0, 0.4753], ["Ga", 0.6667, 0.3333, 0.4753], ["Ga", 0.8333, 0.6667, 0.4753], ["Ga", 0.8333, 0.1667, 0.4753], ["N", 0.1667, 0.6667, 0.462], ["N", 0.3333, 1.0, 0.462], ["N", 0.1667, 0.1667, 0.462], ["N", 0.3333, 0.5, 0.462], ["N", 0.5, 0.8333, 0.462], ["N", 0.5, 0.3333, 0.462], ["N", 0.6667, 0.6667, 0.462], ["N", 0.8333, 1.0, 0.462], ["N", 0.6667, 0.1667, 0.462], ["N", 0.8333, 0.5, 0.462], ["N", 0.0, 0.8333, 0.462], ["N", 1.0, 0.3333, 0.462], ["Ga", 0.1667, 0.6667, 0.4213], ["Ga", 0.3333, 1.0, 0.4213], ["Ga", 0.1667, 0.1667, 0.4213], ["Ga", 0.3333, 0.5, 0.4213], ["Ga", 0.5, 0.8333, 0.4213], ["Ga", 0.5, 0.3333, 0.4213], ["Ga", 0.6667, 0.6667, 0.4213], ["Ga", 0.8333, 1.0, 0.4213], ["Ga", 0.6667, 0.1667, 0.4213], ["Ga", 0.8333, 0.5, 0.4213], ["Ga", 0.0, 0.8333, 0.4213], ["Ga", 1.0, 0.3333, 0.4213], ["N", 0.0, 0.5, 0.408], ["N", 0.1667, 0.8333, 0.408], ["N", 0.0, 0.0, 0.408], ["N", 0.1667, 0.3333, 0.408], ["N", 0.3333, 0.6667, 0.408], ["N", 0.3333, 0.1667, 0.408], ["N", 0.5, 0.5, 0.408], ["N", 0.6667, 0.8333, 0.408], ["N", 0.5, 0.0, 0.408], ["N", 0.6667, 0.3333, 0.408], ["N", 0.8333, 0.6667, 0.408], ["N", 0.8333, 0.1667, 0.408], ["Ga", 0.0, 0.5, 0.3673], ["Ga", 0.1667, 0.8333, 0.3673], ["Ga", 0.0, 0.0, 0.3673], ["Ga", 0.1667, 0.3333, 0.3673], ["Ga", 0.3333, 0.6667, 0.3673], ["Ga", 0.3333, 0.1667, 0.3673], ["Ga", 0.5, 0.5, 0.3673], ["Ga", 0.6667, 0.8333, 0.3673], ["Ga", 0.5, 0.0, 0.3673], ["Ga", 0.6667, 0.3333, 0.3673], ["Ga", 0.8333, 0.6667, 0.3673], ["Ga", 0.8333, 0.1667, 0.3673], ["N", 0.1667, 0.6667, 0.354], ["N", 0.3333, 1.0, 0.354], ["N", 0.1667, 0.1667, 0.354], ["N", 0.3333, 0.5, 0.354], ["N", 0.5, 0.8333, 0.354], ["N", 0.5, 0.3333, 0.354], ["N", 0.6667, 0.6667, 0.354], ["N", 0.8333, 1.0, 0.354], ["N", 0.6667, 0.1667, 0.354], ["N", 0.8333, 0.5, 0.354], ["N", 0.0, 0.8333, 0.354], ["N", 1.0, 0.3333, 0.354], ["H", 0.3333, 1.0, 0.3328], ["H", 0.1667, 0.1667, 0.3328], ["H", 0.3333, 0.5, 0.3328], ["H", 0.5, 0.8333, 0.3328], ["H", 0.6667, 0.6667, 0.3328], ["H", 0.6667, 0.1667, 0.3328], ["H", 0.8333, 0.5, 0.3328], ["H", 0.0, 0.8333, 0.3328], ["H", 1.0, 0.3333, 0.3328], ["Ga", 0.9973, 0.4975, 0.9994], ["Ga", 0.1679, 0.8308, 0.0014], ["Ga", 0.9996, 0.995, 0.0024], ["Ga", 0.1638, 0.3301, 0.0032], ["Ga", 0.3273, 0.6596, 0.0001], ["Ga", 0.3322, 0.1626, 0.9989], ["Ga", 0.4937, 0.4962, 0.0017], ["Ga", 0.6571, 0.8289, 0.0016], ["Ga", 0.4914, 0.9936, 0.9974], ["Ga", 0.665, 0.3346, 0.9951], ["Ga", 0.8312, 0.67, 0.0019], ["Ga", 0.8296, 0.1581, 0.9982], ["N", 0.1616, 0.6619, 0.014], ["N", 0.333, 0.9993, 0.0144], ["N", 0.1656, 0.1633, 0.0134], ["N", 0.3288, 0.4953, 0.0152], ["N", 0.4901, 0.8295, 0.0136], ["N", 0.5, 0.3284, 0.0125], ["N", 0.6638, 0.6664, 0.0144], ["N", 0.8312, 0.9964, 0.0133], ["N", 0.6651, 0.1651, 0.0092], ["N", 0.8297, 0.4992, 0.0115], ["N", 0.9994, 0.8302, 0.0142], ["N", 0.9913, 0.3256, 0.0134], ["Ga", 0.1663, 0.6661, 0.054], ["Ga", 0.334, 0.0004, 0.054], ["Ga", 0.1678, 0.1665, 0.0542], ["Ga", 0.3333, 0.5003, 0.0548], ["Ga", 0.4975, 0.8331, 0.0538], ["Ga", 0.5004, 0.3319, 0.0531], ["Ga", 0.6661, 0.6669, 0.0545], ["Ga", 0.8329, 0.0002, 0.0541], ["Ga", 0.666, 0.1667, 0.0522], ["Ga", 0.8325, 0.4991, 0.0531], ["Ga", 0.0004, 0.8327, 0.0546], ["Ga", 0.998, 0.3322, 0.0539], ["N", 0.0, 0.5, 0.0673], ["N", 0.1667, 0.8333, 0.0673], ["N", 0.0, 0.0, 0.0673], ["N", 0.1667, 0.3333, 0.0673], ["N", 0.3333, 0.6667, 0.0673], ["N", 0.3333, 0.1667, 0.0673], ["N", 0.5, 0.5, 0.0673], ["N", 0.6667, 0.8333, 0.0673], ["N", 0.5, 0.0, 0.0673], ["N", 0.6667, 0.3333, 0.0673], ["N", 0.8333, 0.6667, 0.0673], ["N", 0.8333, 0.1667, 0.0673], ["Ga", 0.0, 0.5, 0.108], ["Ga", 0.1667, 0.8333, 0.108], ["Ga", 0.0, 0.0, 0.108], ["Ga", 0.1667, 0.3333, 0.108], ["Ga", 0.3333, 0.6667, 0.108], ["Ga", 0.3333, 0.1667, 0.108], ["Ga", 0.5, 0.5, 0.108], ["Ga", 0.6667, 0.8333, 0.108], ["Ga", 0.5, 0.0, 0.108], ["Ga", 0.6667, 0.3333, 0.108], ["Ga", 0.8333, 0.6667, 0.108], ["Ga", 0.8333, 0.1667, 0.108], ["N", 0.1667, 0.6667, 0.1213], ["N", 0.3333, 1.0, 0.1213], ["N", 0.1667, 0.1667, 0.1213], ["N", 0.3333, 0.5, 0.1213], ["N", 0.5, 0.8333, 0.1213], ["N", 0.5, 0.3333, 0.1213], ["N", 0.6667, 0.6667, 0.1213], ["N", 0.8333, 1.0, 0.1213], ["N", 0.6667, 0.1667, 0.1213], ["N", 0.8333, 0.5, 0.1213], ["N", 0.0, 0.8333, 0.1213], ["N", 1.0, 0.3333, 0.1213], ["Ga", 0.1667, 0.6667, 0.162], ["Ga", 0.3333, 1.0, 0.162], ["Ga", 0.1667, 0.1667, 0.162], ["Ga", 0.3333, 0.5, 0.162], ["Ga", 0.5, 0.8333, 0.162], ["Ga", 0.5, 0.3333, 0.162], ["Ga", 0.6667, 0.6667, 0.162], ["Ga", 0.8333, 1.0, 0.162], ["Ga", 0.6667, 0.1667, 0.162], ["Ga", 0.8333, 0.5, 0.162], ["Ga", 0.0, 0.8333, 0.162], ["Ga", 1.0, 0.3333, 0.162], ["N", 0.0, 0.5, 0.1753], ["N", 0.1667, 0.8333, 0.1753], ["N", 0.0, 0.0, 0.1753], ["N", 0.1667, 0.3333, 0.1753], ["N", 0.3333, 0.6667, 0.1753], ["N", 0.3333, 0.1667, 0.1753], ["N", 0.5, 0.5, 0.1753], ["N", 0.6667, 0.8333, 0.1753], ["N", 0.5, 0.0, 0.1753], ["N", 0.6667, 0.3333, 0.1753], ["N", 0.8333, 0.6667, 0.1753], ["N", 0.8333, 0.1667, 0.1753], ["Ga", 0.0, 0.5, 0.216], ["Ga", 0.1667, 0.8333, 0.216], ["Ga", 0.0, 0.0, 0.216], ["Ga", 0.1667, 0.3333, 0.216], ["Ga", 0.3333, 0.6667, 0.216], ["Ga", 0.3333, 0.1667, 0.216], ["Ga", 0.5, 0.5, 0.216], ["Ga", 0.6667, 0.8333, 0.216], ["Ga", 0.5, 0.0, 0.216], ["Ga", 0.6667, 0.3333, 0.216], ["Ga", 0.8333, 0.6667, 0.216], ["Ga", 0.8333, 0.1667, 0.216], ["N", 0.1667, 0.6667, 0.2293], ["N", 0.3333, 1.0, 0.2293], ["N", 0.1667, 0.1667, 0.2293], ["N", 0.3333, 0.5, 0.2293], ["N", 0.5, 0.8333, 0.2293], ["N", 0.5, 0.3333, 0.2293], ["N", 0.6667, 0.6667, 0.2293], ["N", 0.8333, 1.0, 0.2293], ["N", 0.6667, 0.1667, 0.2293], ["N", 0.8333, 0.5, 0.2293], ["N", 0.0, 0.8333, 0.2293], ["N", 1.0, 0.3333, 0.2293], ["H", 0.3333, 1.0, 0.2505], ["H", 0.1667, 0.1667, 0.2505], ["H", 0.3333, 0.5, 0.2505], ["H", 0.5, 0.8333, 0.2505], ["H", 0.6667, 0.6667, 0.2505], ["H", 0.6667, 0.1667, 0.2505], ["H", 0.8333, 0.5, 0.2505], ["H", 0.0, 0.8333, 0.2505], ["H", 1.0, 0.3333, 0.2505], ["N", 0.2896, 0.9705, 0.9138], ["O", 0.7923, 0.7792, 0.7957], ["Ga", 0.4832, 0.0032, 0.9013], ["O", 0.4463, 0.8637, 0.8741], ["Si", 0.1269, 0.8323, 0.9016], ["Ga", 0.8552, 0.6322, 0.788], ["O", 0.5653, 0.6404, 0.8714], ["O", 0.1073, 0.2536, 0.6681], ["O", 0.9828, 0.6486, 0.8143], ["O", 0.6153, 0.9454, 0.9146], ["Ga", 0.9296, 0.1751, 0.6808], ["Ga", 0.2205, 0.6676, 0.6948], ["Ga", 0.4583, 0.9801, 0.6939], ["O", 0.3558, 0.2251, 0.6226], ["O", 0.0123, 0.4768, 0.9621], ["Ga", 0.5303, 0.808, 0.7305], ["O", 0.3038, 0.876, 0.767], ["Si", 0.1524, 0.4757, 0.9519], ["Si", 0.1736, 0.9988, 0.8507], ["Ga", 0.6521, 0.5333, 0.9496], ["N", 0.7083, 0.4901, 0.7696], ["Si", 0.3105, 0.9892, 0.9503], ["O", 0.5369, 0.9932, 0.8188], ["Ga", 0.4429, 0.0424, 0.7563], ["Ga", 0.3793, 0.8798, 0.837], ["Ga", 0.5217, 0.7642, 0.89], ["O", 0.9971, 0.7968, 0.768], ["Si", 0.2125, 0.0634, 0.6944], ["N", 0.487, 0.9771, 0.6234], ["O", 0.1231, 0.4357, 0.7259], ["N", 0.4967, 0.4634, 0.7202], ["O", 0.3734, 0.16, 0.7604], ["Si", 0.7134, 0.9493, 0.9404], ["Ga", 0.6863, 0.3487, 0.915], ["O", 0.9973, 0.9856, 0.9629], ["O", 0.5305, 0.3608, 0.6675], ["O", 0.4695, 0.6292, 0.9176], ["O", 0.7062, 0.7125, 0.6732], ["Ga", 0.9481, 0.0163, 0.7337], ["O", 0.6304, 0.1539, 0.7749], ["O", 0.6687, 0.9365, 0.7785], ["O", 0.2889, 0.6059, 0.9641], ["O", 0.3414, 0.8288, 0.6703], ["Si", 0.1471, 0.3918, 0.8348], ["O", 0.1024, 0.6052, 0.7724], ["O", 0.3785, 0.3681, 0.8957], ["Si", 0.6626, 0.059, 0.798], ["Si", 0.6518, 0.7846, 0.786], ["Ga", 0.1354, 0.7732, 0.7527], ["O", 0.19, 0.3429, 0.6208], ["O", 0.1108, 0.2503, 0.8191], ["O", 0.5248, 0.9768, 0.7293], ["O", 0.7109, 0.843, 0.6194], ["O", 0.8532, 0.4042, 0.9006], ["Si", 0.9725, 0.3176, 0.7365], ["Ga", 0.6983, 0.6713, 0.6372], ["O", 0.5994, 0.7106, 0.7548], ["Ga", 0.0343, 0.5045, 0.901], ["O", 0.8442, 0.3456, 0.7293], ["Si", 0.9281, 0.6529, 0.7003], ["O", 0.9943, 0.7701, 0.677], ["N", 0.1364, 0.546, 0.6666], ["O", 0.9785, 0.0514, 0.7714], ["O", 0.5368, 0.7169, 0.8105], ["Ga", 0.7264, 0.3054, 0.6963], ["O", 0.8062, 0.8854, 0.9264], ["O", 0.6861, 0.3847, 0.9563], ["O", 0.3299, 0.5534, 0.7794], ["O", 0.496, 0.5033, 0.9649], ["O", 0.9374, 0.173, 0.7197], ["Si", 0.5163, 0.3478, 0.6338], ["O", 0.6364, 0.5066, 0.9115], ["O", 0.5938, 0.137, 0.6762], ["O", 0.231, 0.15, 0.8681], ["O", 0.3795, 0.4809, 0.6692], ["O", 0.3137, 0.1313, 0.9612], ["O", 0.0589, 0.4581, 0.8204], ["O", 0.0881, 0.0141, 0.716], ["O", 0.8173, 0.7032, 0.9623], ["O", 0.1368, 0.3222, 0.9643], ["Ga", 0.6341, 0.1313, 0.6394], ["O", 0.846, 0.5004, 0.6831], ["O", 0.1813, 0.8499, 0.964], ["Ga", 0.9906, 0.9202, 0.7927], ["O", 0.3401, 0.693, 0.6219], ["O", 0.8271, 0.6616, 0.722], ["O", 0.3335, 0.6926, 0.7257], ["N", 0.2772, 0.7108, 0.8183], ["O", 0.8774, 0.7239, 0.6225], ["O", 0.3153, 0.4982, 0.8328], ["O", 0.9875, 0.0385, 0.62], ["Ga", 0.2255, 0.5611, 0.7527], ["Si", 0.3668, 0.6233, 0.8101], ["Si", 0.4351, 0.4023, 0.6882], ["O", 0.8321, 0.108, 0.9547], ["O", 0.0829, 0.8754, 0.8729], ["Si", 0.9102, 0.845, 0.9426], ["O", 0.317, 0.998, 0.8461], ["O", 0.3143, 0.2368, 0.6984], ["O", 0.9998, 0.8096, 0.9223], ["Si", 0.827, 0.9962, 0.6322], ["N", 0.8228, 0.9945, 0.6667], ["O", 0.9235, 0.4451, 0.6193], ["Ga", 0.3703, 0.1778, 0.8937], ["O", 0.7943, 0.1192, 0.6207], ["O", 0.8099, 0.1378, 0.8132], ["O", 0.7843, 0.8869, 0.719], ["O", 0.5952, 0.2696, 0.7245], ["Si", 0.5102, 0.5335, 0.898], ["O", 0.97, 0.3042, 0.7691], ["O", 0.6221, 0.2883, 0.6228], ["Ga", 0.1827, 0.2836, 0.8878], ["Ga", 0.1633, 0.1772, 0.6395], ["Ga", 0.6589, 0.5774, 0.7399], ["Ga", 0.7093, 0.331, 0.7572], ["Si", 0.7222, 0.8523, 0.6875], ["O", 0.1326, 0.6905, 0.8979], ["O", 0.142, 0.4477, 0.919], ["O", 0.3094, 0.0014, 0.7042], ["Si", 0.3393, 0.8308, 0.6352], ["O", 0.0807, 0.1487, 0.912], ["O", 0.5662, 0.8278, 0.6928], ["O", 0.8496, 0.2804, 0.6707], ["O", 0.6279, 0.8529, 0.9656], ["O", 0.0802, 0.9823, 0.8242], ["Ga", 0.9548, 0.4639, 0.6559], ["N", 0.1911, 0.8307, 0.623], ["O", 0.4592, 0.0002, 0.9598], ["Si", 0.1054, 0.6127, 0.8078], ["N", 0.5421, 0.1937, 0.8989], ["O", 0.1085, 0.3688, 0.8678], ["O", 0.1625, 0.0342, 0.6611], ["Ga", 0.4348, 0.285, 0.7341], ["Ga", 0.0524, 0.8303, 0.6432], ["Ga", 0.97, 0.1874, 0.795], ["O", 0.0776, 0.6827, 0.717], ["Ga", 0.0199, 0.1564, 0.9449], ["Ga", 0.2148, 0.4457, 0.6544], ["N", 0.5698, 0.5067, 0.6198]]}, "definitions": "The barrier for holes is the channel's valence edge less the insulator's, and that for electrons is the insulator's conduction edge less the channel's. By our own rule, the glass's valence edge passes over one filled level for every 20 anions, which in oxides usually puts it 0.2 to 0.7 eV under the highest, and with nitrogen can put it further. Its conduction edge passes over up to as many empty levels that are spread over fewer than ten atoms.", "run_times": ["r²SCAN and HSE06 on the channel's crystal (4 atoms): 11 s on 16 vCPUs (Intel Xeon).", "melt, quench and vibrations of the glass with PET-MAD, 6 runs (118 atoms): 1,770 to 1,941 s each on 4 vCPUs (Intel Xeon).", "r²SCAN relaxation of the glass in the DFT code, 6 runs (118 atoms): 139 to 835 s each on 16 vCPUs (AMD EPYC).", "levels of the glass in the DFT code, once with HSE06 and twice with dielectric-dependent PBE0, 6 runs (118 atoms): 294 to 612 s each on 16 vCPUs (AMD EPYC).", "melt and quench of the insulator on the channel with PET-MAD, 10 runs (307 atoms): 700 to 2,262 s each on 16 vCPUs (AMD EPYC, Intel Xeon).", "r²SCAN relaxation of the stack in the DFT code, 10 runs (397 atoms): 352 to 1,038 s each on 16 vCPUs (AMD EPYC)."]}